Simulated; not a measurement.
{"fragment": "WCl6", "formula": "WCl6", "covered_by": "CH3*, 6 in the cell, or 4.8 a nm²", "face": "tetragonal WSi₂(112)", "about": "Part of a network of reactions for the thermal atomic layer deposition of WSi2 on itself. The slab was cut from the crystal at rev-vdW-DF2's lattice (a = 3.226, c = 7.858 Å), and is 8.4 Å thick, with its lowest 57% of atoms held and Si outermost. In rev-vdW-DF2 it had the lowest surface energy of 19 endings of 9 low-index faces that aren't polar, each in its smallest cell, at chemical potentials midway between those of the film's equilibria with its two neighbouring solids. In rev-vdW-DF2's tests of this slab with Cl, CO and an adatom, a finer k-mesh than the energies' moved an energy of adsorption by up to 0.005 eV (0.3%), a wider cell (where the site was the same) by 0.04 eV (2.4%), and more held layers by 0.09 eV (5.5%), where the percentages are of those energies' mean size. Its outer atoms shift off their symmetric places, in patterns that lie within 0.02 eV a cell of one another. The film is taken to be this form of the crystal, though it may grow in another, or be amorphous.", "method": "Plane-wave PAW DFT in our DFT code. rev-vdW-DF2 made the structures and vibrations, from starts that learned potentials proposed, and r²SCAN+rVV10, optB88-vdW and RPBE are single points on those structures. optB88-vdW is close kin to rev-vdW-DF2, so their agreement shows little. RPBE has no dispersion, so it binds large fragments too weakly, to the slab and to each other. A star marks what is adsorbed. Energies are electronic, with no zero-point energy unless they say so. PET-MAD ran with D3 dispersion. The slab is W24Si60, with its lowest 48 atoms held, in a cell of 1.24 nm² by 27.5 Å, with a dipole correction. Its k-mesh is 2×2 shifted for structures and 3×3 for energies, which are extrapolated from a Gaussian smearing of 0.2 eV. Each energy had a search for lower electronic states. rev-vdW-DF2's also tested for a magnet, and the other methods have spin only where it found one. In a bond or a structure the slab's atoms are marked (s) and the layer's (l), and z is from the slab's highest atom under the layer alone. Atoms count as bonded within 1.22 times the sum of their covalent radii plus 0.1 Å, and hollows of different stacking aren't told apart. Wavenumbers are with the slab held still, so by the reduced mass the stretch of a bond to one of its atoms is too low, by up to about half where that atom is much the lighter. The layer is held still too, so the stretch of a heavy atom's bond to one of its light atoms can be several times too low. The layer's copies are spectators, and whatever the equation names is added to them. Every structure has that same count, which stay whole on the slab but are arranged anew, and its energy is taken against the layer alone, as its own search arranged it, which needn't be the lowest way. What is added can squeeze the spectators into the rest of a small cell, which can cost more than on a wide face at this coverage. Only a metal atom that is added, bare or in a complex, may bond to spectators, and not if one of its ligands is their like. Any other bond to one counts as another species, and so as another step. Whether such a layer would form, or last at a process's temperature, isn't tested here.", "the_layer_alone_in_rev-vdW-DF2": {"copies_by_their_bonds": {"C to 1 Si": 6}}, "known_errors": ["Against 9 binding energies of H, O and small molecules on Ru, Rh and Ir, derived from measurements, the mean absolute error was 0.33 eV (29% of the mean size) in rev-vdW-DF2, 0.49 (43%) in r²SCAN+rVV10, 0.33 (29%) in optB88-vdW and 0.29 (25%) in RPBE. In rev-vdW-DF2, all of them were too strong. RPBE's error is mostly that of NH₃ and two alkanes, which it binds too weakly or not at all. In rev-vdW-DF2, 7 differences between them of over 0.2 eV (0.61 on average) were 25% off, and 100% had the right sign. So rev-vdW-DF2 missed our pass mark (0.2 eV and 25%, with differences under 50% off and 85% right in sign). Trends between faces are barely tested. No measured case had a halogen, a precursor or a large ligand, or was on Mo or a compound.", "In all 26 whole reactions that were checked against tabulated enthalpies (of metal halides, carbonyls and RuO₄), all four methods put the way from the gaseous precursor to the film too far uphill, by a mean 1.6 to 1.9 eV a molecule (47% to 57% of the mean size). Their spread doesn't show this error, and how it's shared among the steps is unknown.", "That check is of clean faces. Among spectators only two values were checked, water's binding among O on Ru and CO's barrier to burning among O on Rh (with 0.44 of a layer, against the measured 0.5), and the mean absolute error was 0.18 eV (20% of the mean size) in rev-vdW-DF2, 0.33 (37%) in r²SCAN+rVV10, 0.18 (21%) in optB88-vdW and 0.27 (30%) in RPBE. These are too few for a pass.", "A lower arrangement may exist. A fragment that is no step's reactant has seldom had such a start.", "Of 161 random states and tops on covered faces, a search twice as long from another seed found one lower by over 0.1 eV for 29 (18%), by 1.12 eV at most, and only a higher one for 25. It found one for 1 of the 2 that had none.", "In 14 random cases with no spin in the narrower cells, VASP's r²SCAN+rVV10 gave the saddles' heights over their two ends within 0.008 eV of this program's on average (1.0% of their mean size), and 0.04 eV at worst."], "search": "The learned potential PET-MAD relaxed 56 starts, and then 32 changes to the lowest. The starts brought the free molecule down onto the layer or into a hole in it, or took its poses from the clean face, so a lower form may lie behind a barrier. Some were set aside, as it broke up (1 start). Another learned potential relaxed the lowest again. DFT relaxed 5 of the proposed structures.", "reaction": "WCl6(g) → WCl6*", "its_energy_eV": {"covered": {"rev-vdW-DF2": -0.94, "r²SCAN+rVV10": -1.05, "optB88-vdW": -1.17, "RPBE": 0.12, "range": "1.29 eV, 157% of their mean size (0.23 eV without RPBE)", "signs": "differ, but only by RPBE's"}, "clean": {"rev-vdW-DF2": -2.27, "r²SCAN+rVV10": -2.83, "optB88-vdW": -2.41, "RPBE": -1.3}}, "rise_from_the_clean_face_eV": {"rev-vdW-DF2": 1.32, "r²SCAN+rVV10": 1.78, "optB88-vdW": 1.24, "RPBE": 1.41, "range": "0.54 eV, 38% of their mean size (0.54 eV without RPBE)", "signs": "agree"}, "in_rev-vdW-DF2": {"bonded": "no bond to the slab", "bonded_on_the_clean_face": "Cl to 1 Si (×2)", "bonds_to_the_slab_Å": "none, and the nearest contact is 3.21 Å", "own_bonds_Å": {"W1–Cl2": 2.33, "W1–Cl3": 2.32, "W1–Cl4": 2.38, "W1–Cl5": 2.32, "W1–Cl6": 2.33, "W1–Cl7": 2.29}, "bader_charge_e": -0.56, "bader_charges_e": {"W1": 2.25, "Cl2": -0.47, "Cl3": -0.46, "Cl4": -0.54, "Cl5": -0.46, "Cl6": -0.47, "Cl7": -0.41}, "work_function_eV": {"the_layer_alone": 4.12, "with_it": 5.67}, "moment_of_the_cell_μB": 0.56, "wavenumbers_cm-1": "19 20 31 34 54 54 103 106 106 159 160 160 182 184 184 269 295 331 333 335 373", "to_the_nearest_spectators_Å": ["Cl4–H(l) 2.70", "Cl4–H(l) 2.72", "Cl5–H(l) 2.79"], "structure_Å": "W1 0.00 0.00 4.84; Cl2 -1.64 -1.65 4.79; Cl3 -1.65 1.63 4.79; Cl4 -0.01 -0.02 2.46; Cl5 1.64 -1.65 4.79; Cl6 1.64 1.65 4.76; Cl7 0.01 0.01 7.13; H(l) -2.66 -0.56 2.36; H(l) -0.57 -2.67 2.36; H(l) 2.80 -0.93 2.36"}, "notes": ["WCl6* is bound differently on the clean face (Cl to 1 Si (×2)), so the two faces' values are of unlike states."], "doubts": ["Some of these results are doubtful; see the notes after them."], "notes_on_the_results": {"doubts": ["WCl6* has no bond to the surface, but a Bader charge of -0.56 e in rev-vdW-DF2. The energy of such a transfer of charge depends on the cell's area, and these functionals tend to overstate it.", "In rev-vdW-DF2 1 of 5 starts of WCl6* on the clean face didn't stay as they were. The lowest of those became WCl5* + Cl*, 0.02 eV above the given state, which may be short-lived."]}, "run_times": ["a search for a fragment's layers with the learned potential PET-MAD (156 atoms): 7,983 s on 16 vCPUs (AMD EPYC).", "anneals by molecular dynamics, and relaxations with a learned potential, and not DFT (108 atoms): 103 s on one shared H100.", "relaxations with a learned potential, and not DFT, 2 runs (108 to 115 atoms): 1 s each on one shared H100.", "rev-vdW-DF2 relaxation of a slab in our DFT code, 6 runs (108 to 115 atoms): 119 to 735 s each on 16 vCPUs (AMD EPYC, Intel Xeon).", "rev-vdW-DF2 single point on a slab in our DFT code, with a search for lower electronic states, 3 runs (108 atoms): 53 to 310 s each on 16 vCPUs (AMD EPYC, Intel Xeon).", "a search for a fragment's poses with the learned potential PET-MAD (91 atoms): 1,088 s on 16 vCPUs (AMD EPYC).", "a search for a fragment's poses among spectators with the learned potential PET-MAD (115 atoms): 490 s on 16 vCPUs (Intel Xeon).", "r²SCAN+rVV10 single point on a slab in our DFT code, with a search for lower electronic states (108 atoms): 257 s on 16 vCPUs (Intel Xeon).", "optB88-vdW single point on a slab in our DFT code, with a search for lower electronic states (108 atoms): 39 s on 16 vCPUs (AMD EPYC).", "RPBE single point on a slab in our DFT code, with a search for lower electronic states (108 atoms): 44 s on 16 vCPUs (Intel Xeon).", "rev-vdW-DF2 single point on a slab in our DFT code, with a search for lower electronic states (115 atoms): 548 s on 32 vCPUs (Intel Xeon).", "rev-vdW-DF2 force constants of an adsorbate by finite differences in our DFT code, 2 runs (115 atoms): 314 to 905 s each on 16 vCPUs (AMD EPYC, Intel Xeon).", "r²SCAN+rVV10 single point on a slab in our DFT code, with a search for lower electronic states (115 atoms): 482 s on 32 vCPUs (AMD EPYC).", "optB88-vdW single point on a slab in our DFT code, with a search for lower electronic states (115 atoms): 183 s on 32 vCPUs (AMD EPYC).", "RPBE single point on a slab in our DFT code, with a search for lower electronic states (115 atoms): 400 s on 32 vCPUs (Intel Xeon)."]}